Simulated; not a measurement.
{"series": "Responses to fields and strains: AlN with n Ca on cation sites and n Hf on cation sites, in a cell of 48 formula units, as a film at +1% strain", "what_changes": "the number n", "about": "These values are gathered from the members' own records, and the series may have further members that aren't given here. A pair of members is compared in the methods that have both. The methods disagree on it if two put it in opposite orders, each by more than any stated margin, and it's otherwise too close to tell if one is within that margin. Signs are counted likewise. A percentage is null where the mean size is within the margin. Agreement between methods doesn't show that they're right.", "quantities": [{"quantity": "the wurtzite phase's static permittivity along c", "methods_and_checks": ["DFT, for one domain at 0 K, from structures that the learned potential PET-MAD proposed. Each functional has its own relaxations. Against measurements, the static permittivity of stress-free cells in r²SCAN+rVV10 had errors of −35 to +15% (9 values) in AlN and its alloys."], "members": [{"member": "n = 0 (Al48N48)", "r²SCAN+rVV10": 9.34, "r²SCAN": 9.35, "PBEsol": 10.02, "LDA": 9.75}, {"member": "n = 4 (Al40Ca4Hf4N48)", "r²SCAN+rVV10": 11.25, "r²SCAN": 11.28, "PBEsol": 12.12, "LDA": 11.84}, {"member": "n = 8 (Al32Ca8Hf8N48)", "r²SCAN+rVV10": 12.84, "r²SCAN": 13.13, "PBEsol": 13.69, "LDA": 13.31}], "agreement": {"margin": 0.05, "all methods": {"on_each_member's_sign": {"agree": 3, "disagree": 0}, "on_each_pair's_order": {"agree": 3, "disagree": 0}}, "r²SCAN against r²SCAN+rVV10": {"on_each_member's_sign": {"agree": 3, "disagree": 0}, "on_each_pair's_order": {"agree": 3, "disagree": 0}, "mean_difference": 0.11, "mean_absolute_difference_as_percent_of_the_mean_size": 1.0, "mean_absolute_difference_in_changes_between_members_as_percent_of_their_mean_size": 8.0}, "PBEsol against r²SCAN+rVV10": {"on_each_member's_sign": {"agree": 3, "disagree": 0}, "on_each_pair's_order": {"agree": 3, "disagree": 0}, "mean_difference": 0.8, "mean_absolute_difference_as_percent_of_the_mean_size": 7.2, "mean_absolute_difference_in_changes_between_members_as_percent_of_their_mean_size": 5.4}, "LDA against r²SCAN+rVV10": {"on_each_member's_sign": {"agree": 3, "disagree": 0}, "on_each_pair's_order": {"agree": 3, "disagree": 0}, "mean_difference": 0.49, "mean_absolute_difference_as_percent_of_the_mean_size": 4.4, "mean_absolute_difference_in_changes_between_members_as_percent_of_their_mean_size": 5.1}}}, {"quantity": "the wurtzite phase's e33, in C/m²", "methods_and_checks": ["DFT, for one domain at 0 K, from structures that the learned potential PET-MAD proposed. Each functional has its own relaxations. Against measurements, the constants e of stress-free cells in r²SCAN+rVV10 had errors of −13 to +24% (14 values) in AlN and its alloys."], "members": [{"member": "n = 0 (Al48N48)", "r²SCAN+rVV10": 1.69, "r²SCAN": 1.65, "PBEsol": 1.78, "LDA": 1.84}, {"member": "n = 4 (Al40Ca4Hf4N48)", "r²SCAN+rVV10": 1.97, "r²SCAN": 1.91, "PBEsol": 2.1, "LDA": 2.19}, {"member": "n = 8 (Al32Ca8Hf8N48)", "r²SCAN+rVV10": 1.97, "r²SCAN": 1.83, "PBEsol": 2.11, "LDA": 2.27}], "agreement": {"margin": 0.015, "all methods": {"on_each_member's_sign": {"agree": 3, "disagree": 0}, "on_each_pair's_order": {"agree": 2, "disagree": 1}}, "r²SCAN against r²SCAN+rVV10": {"on_each_member's_sign": {"agree": 3, "disagree": 0}, "on_each_pair's_order": {"agree": 2, "disagree": 0, "too_close_to_tell": 1}, "mean_difference": -0.08, "mean_absolute_difference_as_percent_of_the_mean_size": 4.3, "mean_absolute_difference_in_changes_between_members_as_percent_of_their_mean_size": 35.7}, "PBEsol against r²SCAN+rVV10": {"on_each_member's_sign": {"agree": 3, "disagree": 0}, "on_each_pair's_order": {"agree": 2, "disagree": 0, "too_close_to_tell": 1}, "mean_difference": 0.12, "mean_absolute_difference_as_percent_of_the_mean_size": 6.4, "mean_absolute_difference_in_changes_between_members_as_percent_of_their_mean_size": 17.9}, "LDA against r²SCAN+rVV10": {"on_each_member's_sign": {"agree": 3, "disagree": 0}, "on_each_pair's_order": {"agree": 2, "disagree": 0, "too_close_to_tell": 1}, "mean_difference": 0.223, "mean_absolute_difference_as_percent_of_the_mean_size": 11.9, "mean_absolute_difference_in_changes_between_members_as_percent_of_their_mean_size": 53.6}}}, {"quantity": "the wurtzite phase's d33 with its plane clamped, in pm/V", "methods_and_checks": ["DFT, for one domain at 0 K, from structures that the learned potential PET-MAD proposed. Each functional has its own relaxations. Against measurements, the constants d of stress-free cells in r²SCAN+rVV10 had errors of −22 to +28% (9 values) in AlN and its alloys."], "members": [{"member": "n = 0 (Al48N48)", "r²SCAN+rVV10": 4.78, "r²SCAN": 4.65, "PBEsol": 5.5, "LDA": 5.43}, {"member": "n = 4 (Al40Ca4Hf4N48)", "r²SCAN+rVV10": 7.41, "r²SCAN": 7.17, "PBEsol": 8.7, "LDA": 8.74}, {"member": "n = 8 (Al32Ca8Hf8N48)", "r²SCAN+rVV10": 9.57, "r²SCAN": 8.91, "PBEsol": 11.33, "LDA": 11.8}], "agreement": {"margin": 0.05, "all methods": {"on_each_member's_sign": {"agree": 3, "disagree": 0}, "on_each_pair's_order": {"agree": 3, "disagree": 0}}, "r²SCAN against r²SCAN+rVV10": {"on_each_member's_sign": {"agree": 3, "disagree": 0}, "on_each_pair's_order": {"agree": 3, "disagree": 0}, "mean_difference": -0.343, "mean_absolute_difference_as_percent_of_the_mean_size": 4.7, "mean_absolute_difference_in_changes_between_members_as_percent_of_their_mean_size": 11.1}, "PBEsol against r²SCAN+rVV10": {"on_each_member's_sign": {"agree": 3, "disagree": 0}, "on_each_pair's_order": {"agree": 3, "disagree": 0}, "mean_difference": 1.26, "mean_absolute_difference_as_percent_of_the_mean_size": 17.3, "mean_absolute_difference_in_changes_between_members_as_percent_of_their_mean_size": 21.7}, "LDA against r²SCAN+rVV10": {"on_each_member's_sign": {"agree": 3, "disagree": 0}, "on_each_pair's_order": {"agree": 3, "disagree": 0}, "mean_difference": 1.4, "mean_absolute_difference_as_percent_of_the_mean_size": 19.3, "mean_absolute_difference_in_changes_between_members_as_percent_of_their_mean_size": 33.0}}}, {"quantity": "the wurtzite phase's thickness coupling kt², in %", "methods_and_checks": ["DFT, for one domain at 0 K, from structures that the learned potential PET-MAD proposed. Each functional has its own relaxations. Against measurements, the coupling of stress-free cells in r²SCAN+rVV10 had errors of −4 to +94% (7 values) in AlN and its alloys."], "members": [{"member": "n = 0 (Al48N48)", "r²SCAN+rVV10": 8.9, "r²SCAN": 8.5, "PBEsol": 10.0, "LDA": 10.4}, {"member": "n = 4 (Al40Ca4Hf4N48)", "r²SCAN+rVV10": 12.8, "r²SCAN": 12.1, "PBEsol": 14.5, "LDA": 15.4}, {"member": "n = 8 (Al32Ca8Hf8N48)", "r²SCAN+rVV10": 14.2, "r²SCAN": 12.3, "PBEsol": 16.5, "LDA": 18.5}], "agreement": {"margin": 0.15, "all methods": {"on_each_member's_sign": {"agree": 3, "disagree": 0}, "on_each_pair's_order": {"agree": 3, "disagree": 0}}, "r²SCAN against r²SCAN+rVV10": {"on_each_member's_sign": {"agree": 3, "disagree": 0}, "on_each_pair's_order": {"agree": 3, "disagree": 0}, "mean_difference": -1.0, "mean_absolute_difference_as_percent_of_the_mean_size": 8.4, "mean_absolute_difference_in_changes_between_members_as_percent_of_their_mean_size": 28.3}, "PBEsol against r²SCAN+rVV10": {"on_each_member's_sign": {"agree": 3, "disagree": 0}, "on_each_pair's_order": {"agree": 3, "disagree": 0}, "mean_difference": 1.7, "mean_absolute_difference_as_percent_of_the_mean_size": 14.2, "mean_absolute_difference_in_changes_between_members_as_percent_of_their_mean_size": 22.6}, "LDA against r²SCAN+rVV10": {"on_each_member's_sign": {"agree": 3, "disagree": 0}, "on_each_pair's_order": {"agree": 3, "disagree": 0}, "mean_difference": 2.8, "mean_absolute_difference_as_percent_of_the_mean_size": 23.4, "mean_absolute_difference_in_changes_between_members_as_percent_of_their_mean_size": 52.8}}}, {"quantity": "the wurtzite phase's C33, in GPa", "methods_and_checks": ["DFT, for one domain at 0 K, from structures that the learned potential PET-MAD proposed. Each functional has its own relaxations. Against measurements, the stiffness of stress-free cells in r²SCAN+rVV10 had errors of −16 to +14% (19 values) in AlN and its alloys."], "members": [{"member": "n = 0 (Al48N48)", "r²SCAN+rVV10": 355.0, "r²SCAN": 355.0, "PBEsol": 325.0, "LDA": 340.0}, {"member": "n = 4 (Al40Ca4Hf4N48)", "r²SCAN+rVV10": 266.0, "r²SCAN": 267.0, "PBEsol": 241.0, "LDA": 251.0}, {"member": "n = 8 (Al32Ca8Hf8N48)", "r²SCAN+rVV10": 206.0, "r²SCAN": 206.0, "PBEsol": 186.0, "LDA": 192.0}], "agreement": {"margin": 1.5, "all methods": {"on_each_member's_sign": {"agree": 3, "disagree": 0}, "on_each_pair's_order": {"agree": 3, "disagree": 0}}, "r²SCAN against r²SCAN+rVV10": {"on_each_member's_sign": {"agree": 3, "disagree": 0}, "on_each_pair's_order": {"agree": 3, "disagree": 0}, "mean_difference": 0.333, "mean_absolute_difference_as_percent_of_the_mean_size": 0.1, "mean_absolute_difference_in_changes_between_members_as_percent_of_their_mean_size": 0.7}, "PBEsol against r²SCAN+rVV10": {"on_each_member's_sign": {"agree": 3, "disagree": 0}, "on_each_pair's_order": {"agree": 3, "disagree": 0}, "mean_difference": -25.0, "mean_absolute_difference_as_percent_of_the_mean_size": 9.1, "mean_absolute_difference_in_changes_between_members_as_percent_of_their_mean_size": 6.7}, "LDA against r²SCAN+rVV10": {"on_each_member's_sign": {"agree": 3, "disagree": 0}, "on_each_pair's_order": {"agree": 3, "disagree": 0}, "mean_difference": -14.7, "mean_absolute_difference_as_percent_of_the_mean_size": 5.3, "mean_absolute_difference_in_changes_between_members_as_percent_of_their_mean_size": 0.7}}}]}